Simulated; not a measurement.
{"formula": "BaLa2FeS5", "space_group": "I4/mcm", "property": "electric field gradients and quadrupole couplings", "method": {"name": "r²SCAN", "program": "dft", "known_error": "In our tests on 74 crystals, none a known magnet or with a U, 83 quadrupole couplings lay typically 10% from the measured ones, but small ones can be far off, and in four salts with nearly degenerate d orbitals Fe's Mössbauer splittings were mostly 1.6 to 3 times too large."}, "notes": ["The gradients are for atoms at rest. Vzz is the tensor's principal value of largest size. A coupling is the size of eQVzz/h, for the isotope's tabulated quadrupole moment Q (Stone, IAEA, INDC(NDS)-0833, 2021). A site's number counts its element's sites in the structure's order.", "The gradients are those of the magnetic state, whose order, uneven filling of the orbitals or slight distortion can give a site a gradient or an asymmetry that the structure's symmetry forbids. Where it makes a site's atoms differ, the largest is given. An NQR line leaves out the hyperfine field of that order, which would split it.", "The remaining notes are on the crystal's structure and ground state.", "r²SCAN can choose the wrong magnetic order, or give one to a crystal that really has none."], "caution": "The crystal's structure or ground state is in some doubt; see the notes after the results.", "structure": {"cell": {"a": 8.011, "c": 13.514}, "sites": [["Ba", "4a", 0, 0, 0.25], ["La", "8h", 0.1625, 0.6625, 0], ["Fe", "4b", 0, 0.5, 0.25], ["S", "4c", 0, 0, 0], ["S", "16l", 0.1487, 0.6487, 0.3624]], "relaxed_in": "r²SCAN", "starting_structure": "a calculated one from the Materials Project"}, "values": {"sites": {"Ba": {"Vzz_1e21_V_per_m2": -3.97, "asymmetry": 0.0, "isotope": "137Ba", "quadrupole_coupling_size_MHz": 22.6, "highest_NQR_line_MHz": 11.3}, "La": {"Vzz_1e21_V_per_m2": -3.52, "asymmetry": 0.73, "Vzz_axis": "at right angles to c", "isotope": "139La", "quadrupole_coupling_size_MHz": 17.5, "highest_NQR_line_MHz": 3.55}, "Fe": {"Vzz_1e21_V_per_m2": -2.94, "asymmetry": 0.06}, "S1": {"Vzz_1e21_V_per_m2": -1.73, "asymmetry": 0.03, "isotope": "33S", "quadrupole_coupling_size_MHz": 2.89, "highest_NQR_line_MHz": 1.45}, "S2": {"Vzz_1e21_V_per_m2": 1.6, "asymmetry": 0.0, "isotope": "33S", "quadrupole_coupling_size_MHz": 2.68, "highest_NQR_line_MHz": 1.34}}}, "ground_state": {"method": "r²SCAN", "program": "dft", "energy_above_hull_meV_per_atom": 1, "magnetic_order": "antiferromagnetic"}, "notes_on_the_results": {"notes": ["The remaining notes are on the crystal's structure and ground state.", "Calculated moments can open a gap as narrow as this crystal's in one that is really a metal, as r²SCAN's do in TaSe₂, though a real gap may also be wider."]}, "run_times": {"this_property": ["r²SCAN single point with electric field gradients (36 atoms, 108 k-points, spin-polarised): 41 s on 16 vCPUs (AMD EPYC)."]}}